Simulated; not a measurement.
{"material": "HfGe on 3C-SiC(110)", "family": "contacts to silicon carbide", "design": {"semiconductor": "3C-SiC", "face": "(110)", "contact": "HfGe"}, "name": "HfGe on 3C-SiC(110)", "semiconductor": "3C-SiC", "semiconductor_face": "(110)", "contact": "HfGe", "contact_structure": "FeB type", "contact_space_group": "Pnma", "spin": "none, so any magnetic order is left out", "terminating_element": null, "segregated_element": null, "method": "Periodic cells of alternating semiconductor and contact, each with two interfaces and its own orientation of the contact, which takes the strain. The learned potential PET-MAD chose each cell's endings and arrangement. Our DFT code then relaxed all but the semiconductor's middle in r²SCAN (PAW, 480 eV). A barrier joins r²SCAN's Fermi level to the bulk's HSE06 band edges through the electrostatic potential in that middle, with spin–orbit coupling in the valence edge. It and the interface energy are means of the cell's two interfaces. The interface energy is against the bulk semiconductor and the strained contact, whose strain energy is the learned potential's, at the chemical potentials given, which are in the middle of any range that is left free, and against the pure element for any added atoms. That with no reservoir has each cell at the potentials that favour it least, of those that the two crystals allow. A relaxation has settled once its forces are under 0.12 eV/Å and the next step promises under 0.03 eV, or once they are under 0.35 eV/Å and two steps have gained under 0.03 eV.", "check_against_measurements": {"summary": "This method failed its comparison with measurements on such contacts. Against 8 published barriers of cleanly laid or reacted contacts on bare 6H-SiC, it was 0.39 eV off (root mean square), and 0.18 eV too high on average. Seven more, on oxygen-covered 3C-SiC, were 0.71 eV too low. Over all 15, the difference between two contacts was 0.51 eV off, which is worse than the 0.41 eV of predicting none, and had the right sign in only 12 of 23 pairs that differ by 0.2 eV or more. Most compounds, and interface energies, are unchecked. The calculated gaps are 0.11 to 0.14 eV under the measured ones in Hara's thesis (Kyoto University). So these values are this method's, and aren't known to be a real contact's.", "properties": {}}, "notes": ["with one cell, the barrier is that of the arrangement found, and another search could give a different one", "every interface is clean and at 0 K; the search lets the outer 3 to 4 Å of each crystal mix, which for a reactive metal can take up most or all of the contact, as that may be only 11 Å thick", "the search is short and can miss the lowest arrangement, and the barriers have no image lowering or band bending", "the k-mesh is shifted to leave out the zone's centre, so states at a band's very edge aren't sampled; a negative barrier means that the Fermi level lies in the band, and its size is rough", "VASP supplied the band edges' small steps from the k-mesh to the true extrema, and the spin–orbit shift"], "electron_barrier_eV": 0.78, "hole_barrier_eV": 1.44, "hse06_band_gap_eV": 2.22, "interface_energy_J_per_m2": 2.19, "interface_energy_with_no_reservoir_J_per_m2": 2.88, "values_are": "means over the cells", "cells_without_a_result": 0, "barrier_standard_error_eV": 0.27, "barrier_standard_error_is": "from the 0.27 eV by which such a contact's cells usually scatter", "chemical_potentials_against_the_elements_eV": {"Si": -0.36, "C": -0.36, "Hf": -0.69, "Ge": -0.69}, "cells": [{"contact_face": "(100)", "contact_strains_percent": [-0.0, -3.6], "area_angstrom2": 40.2, "formula": "C41Ge16Hf20Si39", "electron_barrier_eV": 0.78, "hole_barrier_eV": 1.44, "interface_energy_J_per_m2": 2.19, "k_mesh": [6, 4, 1], "largest_force_eV_per_angstrom": 0.04, "relaxation_settled": true, "thickest_mixed_layer_angstrom": 0.0, "contact_atoms": 36, "contact_atoms_over_3.6_angstrom_from_the_semiconductors": 24, "structure_from_the_learned_potential": {"lattice_angstrom": [[3.079, 4.354, 0.0], [-6.157, 4.354, 0.0], [-3.089, 1.08, 37.259]], "species": ["Ge", "Ge", "Ge", "Ge", "Hf", "Hf", "Hf", "Hf", "C", "C", "C", "Si", "Si", "Si", "C", "Si", "Si", "C", "C", "Si", "C", "Si", "C", "Si", "C", "Si", "C", "Si", "C", "Si", "C", "Si", "C", "Si", "C", "Si", "C", "Si", "C", "Si", "C", "Si", "C", "Si", "C", "Si", "C", "Si", "C", "Si", "C", "Si", "C", "Si", "C", "Si", "C", "Si", "C", "Si", "C", "Si", "C", "Si", "C", "Si", "C", "Si", "C", "C", "Si", "Si", "Si", "C", "C", "C", "Si", "C", "C", "Si", "Si", "C", "Si", "Si", "Si", "C", "C", "C", "Hf", "Hf", "Hf", "Hf", "Ge", "Ge", "Ge", "Ge", "Hf", "Hf", "Hf", "Hf", "Ge", "Ge", "Ge", "Ge", "Hf", "Hf", "Hf", "Hf", "Ge", "Ge", "Ge", "Ge", "Hf", "Hf", "Hf", "Hf"], "cartesian_positions_angstrom": [[-0.818, 2.373, -12.789], [-4.048, 4.554, -12.741], [-1.419, 4.893, -12.257], [1.754, 2.79, -12.119], [-3.096, 2.576, -10.945], [-5.996, 4.571, -10.531], [0.107, 3.864, -10.337], [-3.044, 5.677, -10.302], [-1.642, 1.234, -9.999], [-3.098, 7.574, -8.585], [-3.038, 3.392, -8.588], [-1.46, 6.638, -8.438], [-1.569, 2.186, -8.432], [1.47, 2.15, -8.396], [-0.038, 3.216, -8.322], [-3.099, 8.66, -6.99], [-3.058, 4.388, -6.994], [-1.512, 5.475, -6.926], [1.525, 5.419, -6.915], [-0.006, 4.356, -6.895], [-4.636, 5.399, -6.896], [-1.532, 6.548, -5.387], [-3.066, 3.283, -5.424], [-4.627, 6.52, -5.378], [-3.088, 7.61, -5.407], [-1.536, 2.175, -5.384], [-0.002, 3.261, -5.363], [-3.079, 4.354, -3.848], [-1.539, 5.442, -3.848], [-6.157, 4.354, -3.848], [-4.618, 5.442, -3.848], [0.0, 4.354, -3.848], [-1.539, 1.088, -3.848], [-1.539, 6.531, -2.309], [-3.079, 3.265, -2.309], [-4.618, 6.531, -2.309], [-3.079, 7.619, -2.309], [-1.539, 2.177, -2.309], [0.0, 3.265, -2.309], [-3.079, 4.354, -0.77], [-1.539, 5.442, -0.77], [-6.157, 4.354, -0.77], [-4.618, 5.442, -0.77], [0.0, 4.354, -0.77], [-1.539, 1.088, -0.77], [-1.539, 6.531, 0.77], [-3.079, 3.265, 0.77], [-4.618, 6.531, 0.77], [-3.079, 7.619, 0.77], [-1.539, 2.177, 0.77], [0.0, 3.265, 0.77], [-3.079, 4.354, 2.309], [-1.539, 5.442, 2.309], [-6.157, 4.354, 2.309], [-4.618, 5.442, 2.309], [0.0, 4.354, 2.309], [-1.539, 1.088, 2.309], [-1.539, 6.531, 3.848], [-3.079, 3.265, 3.848], [-4.618, 6.531, 3.848], [-3.079, 7.619, 3.848], [-1.539, 2.177, 3.848], [0.0, 3.265, 3.848], [-3.084, 4.347, 5.401], [-1.541, 5.43, 5.38], [-6.159, 4.355, 5.378], [-4.621, 5.44, 5.384], [0.007, 4.355, 5.405], [-1.535, 1.098, 5.391], [-3.081, 7.613, 6.896], [-1.551, 6.513, 6.914], [1.544, 2.171, 6.925], [-1.53, 2.195, 6.933], [-3.091, 3.25, 6.953], [0.016, 3.28, 6.97], [-1.559, 5.394, 8.434], [-0.006, -0.003, 8.431], [-4.632, 5.415, 8.454], [-1.511, 1.117, 8.467], [-3.1, 4.3, 8.535], [0.02, 4.384, 8.539], [-3.114, 7.563, 9.857], [-1.607, 6.497, 9.934], [1.509, 2.18, 9.972], [-1.457, 2.276, 9.982], [-3.094, 3.215, 10.129], [0.042, 3.387, 10.132], [-4.726, 5.583, 11.54], [0.034, 5.666, 11.839], [-2.984, 8.223, 11.869], [-2.923, 4.566, 12.075], [-0.021, 2.572, 12.492], [-1.34, 7.132, 13.649], [1.65, 4.886, 13.797], [-0.979, 4.545, 14.277], [-3.911, 6.718, 14.323], [-2.372, 2.509, 15.324], [-5.381, 4.674, 15.358], [0.729, 3.614, 16.3], [-2.298, 5.819, 16.355], [-0.867, 1.327, 17.248], [-3.917, 3.528, 17.292], [-1.426, 3.789, 17.964], [-4.515, 5.979, 17.95], [0.032, 5.855, 18.879], [-3.054, 8.037, 18.879], [0.03, 2.581, 19.916], [-3.052, 4.778, 19.916], [1.651, 4.874, 20.834], [-1.435, 7.07, 20.841], [-0.837, 4.617, 21.5], [-3.946, 6.77, 21.544], [-2.296, 2.556, 22.434], [-5.424, 4.703, 22.496], [0.709, 3.593, 23.471], [-2.3, 5.763, 23.433]]}, "structure_relaxed_in_r2scan": {"lattice_angstrom": [[3.079, 4.354, 0.0], [-6.157, 4.354, 0.0], [-3.093, 1.03, 37.265]], "species": ["Ge", "Ge", "Ge", "Ge", "Hf", "Hf", "Hf", "Hf", "C", "C", "C", "Si", "Si", "Si", "C", "Si", "Si", "C", "C", "Si", "C", "Si", "C", "Si", "C", "Si", "C", "Si", "C", "Si", "C", "Si", "C", "Si", "C", "Si", "C", "Si", "C", "Si", "C", "Si", "C", "Si", "C", "Si", "C", "Si", "C", "Si", "C", "Si", "C", "Si", "C", "Si", "C", "Si", "C", "Si", "C", "Si", "C", "Si", "C", "Si", "C", "Si", "C", "C", "Si", "Si", "Si", "C", "C", "C", "Si", "C", "C", "Si", "Si", "C", "Si", "Si", "Si", "C", "C", "C", "Hf", "Hf", "Hf", "Hf", "Ge", "Ge", "Ge", "Ge", "Hf", "Hf", "Hf", "Hf", "Ge", "Ge", "Ge", "Ge", "Hf", "Hf", "Hf", "Hf", "Ge", "Ge", "Ge", "Ge", "Hf", "Hf", "Hf", "Hf"], "cartesian_positions_angstrom": [[-0.854, 2.429, -12.77], [-4.034, 4.589, -12.743], [-1.434, 4.928, -12.267], [1.688, 2.847, -12.146], [-3.114, 2.645, -10.923], [-6.005, 4.593, -10.597], [0.078, 3.944, -10.314], [-3.053, 5.789, -10.331], [-1.661, 1.222, -9.991], [-3.091, 7.552, -8.612], [-3.031, 3.391, -8.583], [-1.444, 6.625, -8.435], [-1.56, 2.189, -8.424], [1.453, 2.149, -8.392], [-0.039, 3.223, -8.316], [-3.098, 8.659, -6.991], [-3.056, 4.389, -6.99], [-1.508, 5.477, -6.924], [1.529, 5.417, -6.917], [-0.005, 4.357, -6.886], [-4.635, 5.397, -6.9], [-1.529, 6.548, -5.386], [-3.063, 3.282, -5.42], [-4.63, 6.518, -5.38], [-3.089, 7.607, -5.411], [-1.534, 2.173, -5.385], [-0.002, 3.261, -5.361], [-3.079, 4.354, -3.848], [-1.539, 5.442, -3.848], [-6.157, 4.354, -3.848], [-4.618, 5.442, -3.848], [0.0, 4.354, -3.848], [-1.539, 1.088, -3.848], [-1.539, 6.531, -2.309], [-3.079, 3.265, -2.309], [-4.618, 6.531, -2.309], [-3.079, 7.619, -2.309], [-1.539, 2.177, -2.309], [0.0, 3.265, -2.309], [-3.079, 4.354, -0.77], [-1.539, 5.442, -0.77], [-6.157, 4.354, -0.77], [-4.618, 5.442, -0.77], [0.0, 4.354, -0.77], [-1.539, 1.088, -0.77], [-1.539, 6.531, 0.77], [-3.079, 3.265, 0.77], [-4.618, 6.531, 0.77], [-3.079, 7.619, 0.77], [-1.539, 2.177, 0.77], [0.0, 3.265, 0.77], [-3.079, 4.354, 2.309], [-1.539, 5.442, 2.309], [-6.157, 4.354, 2.309], [-4.618, 5.442, 2.309], [0.0, 4.354, 2.309], [-1.539, 1.088, 2.309], [-1.539, 6.531, 3.848], [-3.079, 3.265, 3.848], [-4.618, 6.531, 3.848], [-3.079, 7.619, 3.848], [-1.539, 2.177, 3.848], [0.0, 3.265, 3.848], [-3.084, 4.346, 5.4], [-1.541, 5.429, 5.381], [-6.157, 4.352, 5.377], [-4.62, 5.437, 5.384], [0.008, 4.354, 5.402], [-1.534, 1.096, 5.39], [-3.08, 7.61, 6.893], [-1.554, 6.508, 6.915], [1.546, 2.167, 6.923], [-1.527, 2.191, 6.931], [-3.091, 3.244, 6.955], [0.018, 3.277, 6.966], [-1.557, 5.389, 8.439], [-0.007, -0.005, 8.422], [-4.629, 5.409, 8.455], [-1.507, 1.117, 8.467], [-3.1, 4.297, 8.533], [0.024, 4.383, 8.535], [-3.119, 7.567, 9.852], [-1.627, 6.494, 9.93], [1.516, 2.179, 9.963], [-1.445, 2.263, 9.977], [-3.092, 3.189, 10.153], [0.046, 3.383, 10.127], [-4.743, 5.56, 11.526], [0.023, 5.766, 11.867], [-3.004, 8.278, 11.853], [-2.935, 4.577, 12.134], [-0.036, 2.624, 12.471], [-1.392, 7.174, 13.679], [1.636, 4.9, 13.806], [-0.961, 4.56, 14.276], [-3.934, 6.748, 14.31], [-2.369, 2.542, 15.334], [-5.392, 4.722, 15.385], [0.753, 3.661, 16.313], [-2.295, 5.854, 16.341], [-0.863, 1.383, 17.272], [-3.916, 3.561, 17.289], [-1.423, 3.829, 17.961], [-4.506, 6.007, 17.965], [0.028, 5.89, 18.881], [-3.043, 8.071, 18.878], [0.026, 2.616, 19.919], [-3.043, 4.802, 19.926], [1.649, 4.904, 20.84], [-1.431, 7.092, 20.836], [-0.84, 4.638, 21.515], [-3.943, 6.814, 21.53], [-2.303, 2.577, 22.465], [-5.403, 4.739, 22.484], [0.702, 3.6, 23.468], [-2.323, 5.792, 23.416]]}}], "notes_on_the_results": {"notes": ["the search could add or remove atoms at the chemical potentials given, as if from a reservoir, and the interface energy includes what that gained; had the two crystals been their only source, with pure elements left over, the same cells would give 2.88 J/m², or less if those elements reacted in turn"]}, "run_times": ["structure search with the learned potential PET-MAD, 2 runs (116 to 118 atoms): 592 to 710 s each on 16 vCPUs (AMD EPYC).", "r²SCAN relaxation in our DFT code (116 atoms): 197 s on 16 vCPUs (Intel Xeon).", "r²SCAN single point in our DFT code (116 atoms): 783 s on 16 vCPUs (Intel Xeon)."]}